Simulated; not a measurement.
{"formula": "Lu2O3", "space_group": "Ia-3", "property": "relaxed structure and ground state", "method": {"name": "AM05", "program": "VASP 6.6.1", "in_general": "The crystal is relaxed with density functional theory in VASP, a plane-wave PAW code, using AM05, a GGA functional, with spin. DFT starts from a learned potential's guess (PET-MAD or PET-OMat) where that lies near the starting structure, and from the starting structure too where the guess goes far. A few collinear magnetic orders are tried wherever a moment survives, and the relaxation keeps the starting symmetry unless such an order lowers it. All this is at 0 K, for perfectly ordered crystals, without zero-point energy, spin–orbit coupling, a Hubbard U or long-range dispersion forces. VASP gives the energies, forces and stresses, and our own optimiser moves the atoms and the cell, with the stress corrected for the finite cutoff."}, "values": {"volume_Å3_per_atom": 13.9, "density_g_per_cm3": 9.5, "band_gap_eV": 3.6, "least_direct_gap_eV": 3.6, "magnetic_order": "none"}, "structure": {"cell": {"a": 10.361}, "sites": [["Lu", "8a", 0, 0, 0], ["Lu", "24d", 0.2837, 0, 0.25], ["O", "48e", 0.0976, 0.1415, 0.6299]], "relaxed_in": "AM05", "starting_structure": "a published one from the Crystallography Open Database, whose coordinates are uncertain", "before_relaxation": {"space_group": "Ia-3", "cell": {"a": 10.396}, "sites": [["Lu", "8a", 0, 0, 0], ["Lu", "24d", 0.28, 0, 0.25], ["O", "48e", 0.105, 0.135, 0.63]]}}, "measured": ["Measured at an unlisted temperature: a = 10.396 Å (Bommer, Zeitschrift für anorganische und allgemeine Chemie 241, 273, 1939; COD 1537844). Cells that old were often given in kX units, and so may be 0.2% too short. The relaxed volume is 1.0% smaller. Only the cell is compared, since that entry's coordinates are uncertain."], "notes_on_the_results": {"notes": ["Relaxed Lu₂O₃: space group Ia-3, 40 atoms in the primitive cell, 13.90 Å³ per atom, 9.50 g/cm³", "Neighbours: Lu1 has 6 O at 2.23 Å [LuO₆ octahedron, angles 80 to 100°]. Lu2 has 6 O (2 at 2.20, 2 at 2.22 and 2 at 2.28 Å). O has 4 Lu at 2.20 to 2.28 Å. The shortest Lu–Lu distance is 3.43 Å.", "Elemental O couldn't be calculated in AM05, so there is no formation energy.", "Magnetism: no moments survive from a start with parallel spins.", "Band gap (AM05): 3.60 eV, direct, at Γ."]}, "run_times": {"this_calculation": ["The learned potential PET-MAD, first guess at the structure, which DFT may not use (40 atoms): 10 s on 4 vCPUs (Intel Xeon).", "VASP, AM05 single point, 2 runs (40 atoms): 2.8 min (2×2×2 k-mesh, spin-polarised, light settings) and 8.9 min (32 k-points) on 32 vCPUs.", "The learned potential PET-OMat, finite-difference Hessian to precondition DFT's relaxation (40 atoms): 9 s on 4 vCPUs (Intel Xeon).", "VASP, AM05 relaxation (40 atoms, 2×2×2 k-mesh, 12 steps): 22 min on 32 vCPUs (Intel Xeon).", "VASP, AM05 single point with band energies (40 atoms, 3×3×3 k-mesh, bands at 27 k-points): 16 min on 32 vCPUs (Intel Xeon).", "Together these used 27 vCPU-hours."]}}